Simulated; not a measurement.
{"formula": "TiNb14Sn", "space_group": "P4/mmm", "property": "Mössbauer parameters", "of": {"nucleus": "119Sn"}, "method": {"name": "r²SCAN", "program": "dft", "known_error": "In our tests its isomer shifts missed 27 measured ones by 0.12 mm/s on average, and its splittings were typically a quarter off, and too large for tin(II)."}, "notes": ["The parameters are for atoms at rest. Velocities are for the γ ray of 23.87 keV. The splitting has the sign of eQVzz, for the excited level's tabulated quadrupole moment Q of −132 mb (Stone, IAEA, INDC(NDS)-0833, 2021).", "The isomer shift is against CaSnO₃ or SnO₂, from the density at the nucleus by a straight line that is fitted to the measured shifts of 27 sites. How well it ranks similar crystals hasn't been tested.", "Spin–orbit coupling is left out, which can move the gradients at and beside Sn. In our tests it moved some heavy elements' by next to nothing, and Bi's in Bi₂Se₃ by over half."], "values": {"sites": {"Sn": {"isomer_shift_mm_per_s": 1.42, "quadrupole_splitting_mm_per_s": 0.08, "Vzz_1e21_V_per_m2": -0.93, "asymmetry": 0, "Vzz_axis": "along c"}}}, "structure": {"cell": {"a": 6.633, "c": 6.618}, "sites": [["Ti", "1a", 0, 0, 0], ["Nb", "1b", 0, 0, 0.5], ["Nb", "1d", 0.5, 0.5, 0.5], ["Nb", "2e", 0, 0.5, 0.5], ["Nb", "2f", 0, 0.5, 0], ["Nb", "8r", 0.2446, 0.2446, 0.2584], ["Sn", "1c", 0.5, 0.5, 0]], "relaxed_in": "r²SCAN", "starting_structure": "a calculated one from the Alexandria database"}, "ground_state": {"method": "r²SCAN", "program": "dft", "energy_above_hull_meV_per_atom": 43, "magnetic_order": "none"}, "notes_on_the_results": {"notes": ["By Löwdin's projections, Sn's valence shell holds 1.20 s and 3.02 p electrons, of which the p orbital along the axis of Vzz holds 1.02 electrons, and the two across it 1.00 each on average. These counts move charge from anions to cations, so they compare only between sites with like neighbours, and to about 0.03 electron. In our tests an imbalance of under 0.2 electron followed the gradient poorly. In a few test crystals an s electron was worth about +3.6 mm/s of shift, and a p electron −0.4."]}, "run_times": {"this_property": ["r²SCAN single point with electric field gradients (16 atoms, 640 k-points): 30 s on 16 vCPUs (Intel Xeon).", "r²SCAN single point with electric field gradients (16 atoms, 320 k-points): 75 s on 4 vCPUs (Intel Xeon).", "r²SCAN single point (16 atoms, 686 k-points): 20 s on 16 vCPUs (AMD EPYC).", "Together these used 18 vCPU-minutes."]}}